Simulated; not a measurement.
{"formula": "Ca2Mg2Cu", "space_group": "Cmc2_1", "property": "plasma frequency and Fermi velocity", "method": {"name": "r²SCAN", "program": "The DFT code and BoltzTraP2 26.3.1", "known_error": "In our tests on 28 metals, its plasma frequencies missed the measured ones by 13% in the median and were mostly too high, most of all in the magnets Fe and FeSn, at 1.7 and 2.6 times the measured."}, "notes": ["BoltzTraP2 interpolated the bands from 2494 irreducible k-points. The sums over the Fermi surface are at 300 K, without spin–orbit coupling. The plasma frequency is Drude's, unscreened. All electrons are taken to have one mean free path λ, which isn't calculated. Correlations that make electrons heavier are left out."], "structure": {"cell": {"a": 4.403, "b": 10.895, "c": 10.852}, "sites": [["Ca", "4a", 0, 0.0979, 0], ["Ca", "4a", 0, 0.1914, 0.3346], ["Mg", "4a", 0, 0.1789, 0.6399], ["Mg", "4a", 0, 0.4936, 0.2428], ["Cu", "4a", 0, 0.3966, 1.003]], "relaxed_in": "r²SCAN", "starting_structure": "a calculated one from the Alexandria database"}, "values": {"plasma_frequency_eV": 3.81, "rms_fermi_velocity_1e5_m_per_s": 5.18, "resistivity_times_mean_free_path_1e-16_ohm_m2": 19.0, "lowest_plasma_frequency_eV": 3.03, "highest_plasma_frequency_eV": 4.36, "resistivity_times_mean_free_path_along_best_axis_1e-16_ohm_m2": 14.6, "resistivity_times_mean_free_path_along_worst_axis_1e-16_ohm_m2": 29.2}, "ground_state": {"method": "r²SCAN", "program": "dft", "energy_above_hull_meV_per_atom": 67, "magnetic_order": "none"}, "notes_on_the_results": {"notes": ["The plasma frequency is 4.36 eV along a, 3.91 along c and 3.03 along b, with a root mean square of 3.81. On their own k-mesh, these sums have 0.54 states per eV and atom at the Fermi level.", "The resistivity times λ is 14.6 × 10⁻¹⁶ Ω m² along a, 18.1 along c and 29.2 along b, with a harmonic mean of 19.0."]}, "run_times": {"this_property": ["r²SCAN single point with band energies, 10 runs (10 atoms, 180 k-points): from 9 s (bands at 68 k-points) to 74 s (bands at 1,247 k-points) on 16 vCPUs (Intel Xeon), summing to 7.7 min.", "BoltzTraP2, band interpolation and Boltzmann transport, 5 runs (10 atoms): from 5 s (6 bands, 68 irreducible k-points) to 31 s (7 bands, 2,494 irreducible k-points) on 4 vCPUs (Intel Xeon), summing to 55 s.", "Together these used 2.1 vCPU-hours."]}}